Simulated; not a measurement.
{"formula": "Al2IrO6", "space_group": "P4_2/mnm", "property": "orbital make-up of the electronic states", "method": {"name": "r²SCAN, with Löwdin's projections of the states", "program": "our DFT code", "known_error": "In our tests on 61 crystals, our DFT code and VASP agreed within 0.05 eV on a centre and 1 point on a share nine times in ten, but another choice of orbitals often changes a share by 10 to 60% of itself, and typically moves a centre by 0.1 eV, or by 0.3 for an early metal's d and 0.7 for a metal's p."}, "notes": ["Our DFT code projects the states on free atoms' orbitals, made orthogonal by Löwdin's method, and our own script averages over energy, so counts and shares are approximate.", "A shell's centre is the mean energy of the middle 80% of its filled states, over all its element's atoms, and its marks are the means around their 10% and 90% points. Its count includes its share of the bonds, so a formally empty shell has one too.", "What a shell has below the lowest energy that is counted, as in the 2s bands of N, O and F, is left out, so its count can be short.", "Energies are from the Fermi level, and states are counted down to −12 eV. A shell may have gaps between its marks, so its centre is a mean and needn't be a level. Weight in a distant band can pull a mark far out, and the centre too.", "Densities of states are of both spins, and are converged to about 5%, except beside narrow peaks and in dips. Those at the Fermi level are averaged over about 0.1 eV, so beside a steep edge they take in its tail.", "The rest of the states lies in shells that aren't named, such as most elements' outer s, or in no orbital, as between the atoms. Most metals' empty p shells aren't projected on, so their neighbours' counts and shares take in part of that weight.", "These states are calculated without spin–orbit coupling, which would split Ir 5d.", "The remaining notes are on the crystal's structure and ground state.", "Without a U, r²SCAN can turn an insulating oxide or halide with moments into a metal.", "The magnetic orders were compared without spin–orbit coupling, which is strong on Ir, and can change which is lowest.", "r²SCAN can give a metal moments that are too large, or that the real one lacks, and can choose the wrong order."], "structure": {"cell": {"a": 4.398, "c": 8.812}, "sites": [["Al", "4e", 0, 0, 0.332], ["Ir", "2a", 0, 0, 0], ["O", "4f", 0.3031, 0.3031, 0], ["O", "8j", 0.301, 0.301, 0.3299]], "relaxed_in": "r²SCAN", "starting_structure": "a calculated one from the Alexandria database"}, "values": {"filled_shells": {"Al 3p": {"electrons_per_atom": 0.6, "centre_eV": -4.98, "lower_mark_eV": -7.5, "upper_mark_eV": -2.1}, "Ir 5d": {"electrons_per_atom": 6.2, "centre_eV": -4.56, "lower_mark_eV": -7.6, "upper_mark_eV": -0.4}, "O 2p": {"electrons_per_atom": 5.0, "centre_eV": -3.76, "lower_mark_eV": -7.1, "upper_mark_eV": -1.3}}, "states_at_the_fermi_level_per_eV_per_atom": 0.13, "mean_states_per_eV_per_atom_in_ranges_from_the_fermi_level": {"−1.5 to 0 eV": 0.4, "−0.3 to 0 eV": 0.34, "0 to 0.3 eV": 0.25, "0 to 1.5 eV": 0.22}, "shares_at_the_fermi_level_percent": {"O 2p": 56, "Ir 5d": 41, "Al 3p": 1, "the rest": 2}, "states_at_the_fermi_level_per_eV_per_atom_of_its_element": {"Al 3p": 0.007, "Ir 5d": 0.46, "O 2p": 0.11}}, "ground_state": {"method": "r²SCAN", "program": "our DFT code", "energy_above_hull_meV_per_atom": 41, "magnetic_order": "antiferromagnetic"}, "notes_on_the_results": {"notes": ["Within 1.5 eV of the Fermi level the density of states, per eV and atom and averaged over about 0.1 eV, is highest (0.72) at the lower end of that range. Within 1.5 eV of the Fermi level it is lowest (0.000) at the upper end of that range."]}, "run_times": {"this_property": ["Our DFT code, r²SCAN single point with density of states (36 atoms, 144 k-points, 968-point k-mesh for the density of states, spin-polarised): 1.8 min on 16 vCPUs (Intel Xeon)."]}}